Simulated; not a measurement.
{"formula": "Ca4NiZn", "space_group": "C2/c", "property": "plasma frequency and Fermi velocity", "method": {"name": "r²SCAN", "program": "The DFT code and BoltzTraP2 26.3.1", "known_error": "In our tests on 28 metals, its plasma frequencies missed the measured ones by 13% in the median and were mostly too high, most of all in the magnets Fe and FeSn, at 1.7 and 2.6 times the measured."}, "notes": ["BoltzTraP2 interpolated the bands from 1268 irreducible k-points. The sums over the Fermi surface are at 300 K, without spin–orbit coupling. The plasma frequency is Drude's, unscreened. All electrons are taken to have one mean free path λ, which isn't calculated. Correlations that make electrons heavier are left out.", "These are the figures of the magnetic order that is given, and can change much with that order."], "caution": "The crystal's structure or ground state is in some doubt; see the notes after the results.", "values": {"plasma_frequency_eV": 2.58, "rms_fermi_velocity_1e5_m_per_s": 3.61, "resistivity_times_mean_free_path_1e-16_ohm_m2": 28.7, "lowest_plasma_frequency_eV": 2.34, "highest_plasma_frequency_eV": 2.89, "resistivity_times_mean_free_path_along_best_axis_1e-16_ohm_m2": 23.7, "resistivity_times_mean_free_path_along_worst_axis_1e-16_ohm_m2": 33.3, "spin_polarisation_of_current_percent": -1}, "structure": {"cell": {"a": 9.286, "b": 13.657, "c": 6.452, "beta": 120.87}, "sites": [["Ca", "8f", 0.1192, 0.1743, 0.0881], ["Ca", "8f", 0.2095, 0.4373, 0.2905], ["Ni", "4e", 0, 0.0011, 0.25], ["Zn", "4e", 0, 0.6339, 0.25]], "relaxed_in": "r²SCAN", "starting_structure": "a calculated one from the Alexandria database"}, "ground_state": {"method": "r²SCAN", "program": "dft", "energy_above_hull_meV_per_atom": 67, "magnetic_order": "ferromagnetic", "kind_of_order_is_decided_in_this_method": false}, "notes_on_the_results": {"notes": ["The plasma frequency is 2.89 eV at 15° from [101], 2.50 along b and 2.34 at 8° from [10−1], with a root mean square of 2.58.", "The resistivity times λ is 23.7 × 10⁻¹⁶ Ω m² at 18° from [101], 30.8 along b and 33.3 at 6° from [10−1], with a harmonic mean of 28.7.", "The mean plasma frequency is 1.81 eV for the majority spin and 1.84 eV for the minority spin, which add in squares. In these sums the two spins have 0.30 and 0.27 states per eV and atom, with root-mean-square velocities of 3.51 and 3.72 × 10⁵ m/s. With one relaxation time, the current's spin polarisation is 1%, in favour of the minority spin.", "The remaining notes are on the crystal's structure and ground state.", "The magnetic order is undecided, since the lowest states are too close to rank with confidence. DFT often gives a metal weak moments that the real one lacks, so this one's may not be real."]}, "run_times": {"this_property": ["r²SCAN single point with band energies, 8 runs (12 atoms, 288 k-points, spin-polarised): from 87 s (bands at 72 k-points) to 2.9 min (bands at 320 k-points) on 16 vCPUs (AMD EPYC), summing to 15 min.", "BoltzTraP2, band interpolation and Boltzmann transport, 4 runs (12 atoms, 15 bands): from 3 s (186 irreducible k-points) to 9 s (1,268 irreducible k-points) on 4 vCPUs (Intel Xeon), summing to 21 s.", "Together these used 4.1 vCPU-hours."]}}